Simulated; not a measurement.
{"formula": "Mg2Co3Sn", "space_group": "R-3m", "property": "Bader charges", "method": {"name": "r²SCAN, with Bader's analysis of the density", "program": "our DFT code", "known_error": "In our tests on over 100 crystals, our DFT code's and VASP's mean charges of an element differed by 0.01 e in the median, and by about 0.3 e at most, in perchlorates, where our DFT code's match a calculation with all the electrons."}, "notes": ["A Bader charge is not an oxidation state: in a salt it's usually smaller, and in an alloy it also counts how the atoms share the space.", "Our own script averages the atoms' charges, and gives any maximum of the density on a bond between two like atoms of a non-metal or metalloid to those atoms.", "Electrons between the atoms, as in an electride, count as an atom's unless the density has a maximum there.", "The values leave out spin–orbit coupling.", "The remaining notes are on the crystal's structure and ground state.", "r²SCAN puts the magnetic metals Cr, Fe and Co too low in energy beside many of their compounds, so one that has been made can seem unstable, most of all where that element is among its competing phases.", "r²SCAN can give a metal moments that are too large, or that the real one lacks, and can choose the wrong order."], "structure": {"cell": {"a": 5.023, "c": 12.788}, "sites": [["Mg", "6c", 0, 0, 0.386], ["Co", "9d", 0.5, 0, 0.5], ["Sn", "3a", 0, 0, 0]], "relaxed_in": "r²SCAN", "starting_structure": "a guess, made by putting other elements into a known structure and scaling its cell"}, "values": {"mean_charges_e": {"Mg": 1.57, "Co": -0.78, "Sn": -0.8}, "mean_basin_volumes_Å3": {"Mg": 6.1, "Co": 18.6, "Sn": 25.2}}, "ground_state": {"method": "r²SCAN", "program": "our DFT code", "energy_above_hull_meV_per_atom": 134, "magnetic_order": "ferromagnetic"}, "run_times": {"this_property": ["Our DFT code, r²SCAN single point with Bader charges (6 atoms, 1,024 k-points, spin-polarised): 66 s on 4 vCPUs (AMD EPYC)."]}}